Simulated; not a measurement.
{"formula": "Tl3UNp2Te6", "space_group": "C2/m", "property": "band gap", "method": {"name": "HSE06, without phonons or spin–orbit coupling", "program": "dft", "known_error": "We have no test on such magnets, and in our tests on four magnetic dioxides of actinides HSE06 missed the measured gap by 0.3 eV on average."}, "notes": ["The least direct gap is taken within one spin.", "Spin–orbit coupling, which is left out, may narrow or close this gap.", "In our tests on 202 insulators with thallium, it took 0.15 eV off the gap in the median, and up to 1.0.", "HSE06 with spin–orbit coupling isn't set up here for magnets.", "Coordinates of k are in the reciprocal axes of the conventional cell.", "The remaining notes are on the crystal's structure and ground state.", "A partly filled 5f shell has several states in r²SCAN, and a calculation can end in one that is up to 0.1 eV per atom above the lowest, with another gap and another ranking of the magnetic orders.", "The ground state's moments on uranium and neptunium are the spins alone, without the orbital moments that spin–orbit coupling brings. The real moments on uranium and neptunium, and their order, may be quite different, or they may vanish.", "The ground state's two gaps alone don't show whether spin–orbit coupling has inverted the bands.", "r²SCAN+rVV10 can choose the wrong magnetic order, or give one to a crystal that really has none."], "caution": "The crystal's structure or ground state is in some doubt; see the notes after the results.", "values": {"band_gap_eV": 0.86, "gap_type": "indirect", "valence_top_at": "zone-boundary point k = (0, 0, 0.5)", "conduction_bottom_at": "zone-boundary point k = (0, 1, 0)", "least_direct_gap_eV": 1.39, "least_direct_gap_at": "zone-boundary point k = (0, 1, 0)", "band_gap_with_spin_orbit_eV": null}, "structure": {"cell": {"a": 7.825, "b": 13.519, "c": 8.506, "beta": 107.7}, "sites": [["Tl", "2a", 0, 0, 0], ["Tl", "4g", 0, 0.3337, 0], ["U", "2d", 0, 0.5, 0.5], ["Np", "4h", 0, 0.1668, 0.5], ["Te", "4i", 0.241, 0, 0.7213], ["Te", "8j", 0.2404, 0.3332, 0.7213]], "relaxed_in": "r²SCAN+rVV10", "starting_structure": "a calculated one from the Alexandria database"}, "ground_state": {"method": "r²SCAN+rVV10", "program": "dft", "energy_above_hull_meV_per_atom": 0, "band_gap_eV": 0.42, "band_gap_with_spin_orbit_eV": 0.17, "magnetic_order": "ferromagnetic", "kind_of_order_is_decided_in_this_method": false}, "notes_on_the_results": {"notes": ["Both edges belong to the majority spin.", "The remaining notes are on the crystal's structure and ground state.", "The gap depends on the magnetic order: on the k-points of the final runs in r²SCAN+rVV10, an order with opposed spins at +5.2 meV per U or Np atom has a gap about 0.4 eV wider than the given order's.", "A run with spin–orbit coupling can settle in several states, so it was started both afresh and from the saved density of a run without the coupling. The start from the density gives the values with the coupling, since it ended 115 meV per uranium or Np atom below the fresh start, which had no gap, or one under 0.05 eV. These starts can't rule out a still lower state. Each run that read the density was on the DFT code, and its time includes a repeat of the run that saved it."]}, "run_times": {"this_property": ["HSE06 single point with band energies (12 atoms, 3×3×3 k-mesh, bands at 6 k-points, spin-polarised): 27 min on 16 vCPUs (Intel Xeon).", "HSE06 single point with band energies (12 atoms, 3×3×3 k-mesh, bands at 6 k-points, spin-polarised): 8.9 min on 32 vCPUs (Intel Xeon).", "PBEsol+U single point, 2 runs (12 atoms, 8 k-points, spin-polarised): 32 s to 6.8 min each on 4 vCPUs (Intel Xeon).", "PBEsol+U search for the lowest filling of the orbitals (12 atoms, 8 k-points, spin-polarised, light settings): 4.3 min on 4 vCPUs (Intel Xeon).", "Together these used 13 vCPU-hours."]}}